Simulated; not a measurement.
{"formula": "LaCe2Ge", "space_group": "P2_1/m", "property": "plasma frequency and Fermi velocity", "method": {"name": "r²SCAN", "program": "The DFT code and BoltzTraP2 26.3.1", "known_error": "In our tests on 28 metals, its plasma frequencies missed the measured ones by 13% in the median and were mostly too high, most of all in the magnets Fe and FeSn, at 1.7 and 2.6 times the measured."}, "notes": ["BoltzTraP2 interpolated the bands from 2550 irreducible k-points. The sums over the Fermi surface are at 300 K, without spin–orbit coupling. The plasma frequency is Drude's, unscreened. All electrons are taken to have one mean free path λ, which isn't calculated. Correlations that make electrons heavier are left out.", "These are the figures of the magnetic order that is given, and can change much with that order.", "Where Ce's 4f states lie at the Fermi level, their correlation can make the real velocity and plasma frequency far lower.", "The remaining notes are on the crystal's structure and ground state.", "r²SCAN leaves the 4f electron of trivalent Ce at the Fermi level, which can make an insulator a metal. A partly filled 4f shell has several states in r²SCAN, and a calculation can end in one that is up to 0.1 eV per atom above the lowest."], "caution": "The crystal's structure or ground state is in some doubt; see the notes after the results.", "structure": {"cell": {"a": 4.448, "b": 4.365, "c": 11.474, "beta": 100.09}, "sites": [["La", "2e", 0.2012, 0.25, 0.3941], ["Ce", "2e", 0.5049, 0.25, 0.12], ["Ce", "2e", 0.8853, 0.25, 0.8807], ["Ge", "2e", 0.3196, 0.25, 0.682]], "relaxed_in": "r²SCAN", "starting_structure": "a calculated one from the Alexandria database"}, "values": {"plasma_frequency_eV": 1.14, "rms_fermi_velocity_1e5_m_per_s": 1.07, "resistivity_times_mean_free_path_1e-16_ohm_m2": 44.7, "lowest_plasma_frequency_eV": 0.81, "highest_plasma_frequency_eV": 1.41, "resistivity_times_mean_free_path_along_best_axis_1e-16_ohm_m2": 30.4, "resistivity_times_mean_free_path_along_worst_axis_1e-16_ohm_m2": 79.9}, "ground_state": {"method": "r²SCAN", "program": "dft", "energy_above_hull_meV_per_atom": 25, "magnetic_order": "antiferromagnetic"}, "notes_on_the_results": {"notes": ["The plasma frequency is 1.41 eV along b, 1.13 at 4° from a and 0.81 at 4° from the normal to the ab plane, with a root mean square of 1.14. On their own k-mesh, these sums have 1.19 states per eV and atom at the Fermi level.", "The resistivity times λ is 30.4 × 10⁻¹⁶ Ω m² along b, 46.0 along a and 79.9 normal to the ab plane, with a harmonic mean of 44.7.", "The remaining notes are on the crystal's structure and ground state.", "DFT often gives a metal weak moments that the real one lacks, so this one's may not be real."]}, "run_times": {"this_property": ["r²SCAN single point with band energies, 14 runs (16 atoms, 240 k-points, spin-polarised): from 66 s (bands at 50 k-points) to 11 min (bands at 467 k-points) on 16 vCPUs, summing to 65 min.", "BoltzTraP2, band interpolation and Boltzmann transport, 5 runs (16 atoms, 38 bands): from 5 s (50 irreducible k-points) to 40 s (2,550 irreducible k-points) on 4 vCPUs, summing to 66 s.", "Together these used 17 vCPU-hours."]}}